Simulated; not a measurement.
{"material": "Ti₂AlC on H-terminated diamond(001)", "family": "contacts to diamond", "design": {"semiconductor": "diamond", "face": "(001)", "contact": "Ti2AlC", "termination": "H"}, "name": "Ti₂AlC on H-terminated diamond(001)", "semiconductor": "diamond", "semiconductor_face": "(001)", "contact": "Ti2AlC", "contact_structure": "MAX phase", "contact_space_group": "P6_3/mmc", "spin": "none, so any magnetic order is left out", "terminating_element": "H", "segregated_element": null, "method": "Periodic cells of alternating semiconductor and contact, each with two interfaces and its own orientation of the contact, which takes the strain. The learned potential PET-MAD chose each cell's endings and arrangement. Our DFT code then relaxed all but the semiconductor's middle in r²SCAN (PAW, 480 eV). The shape in which the cell was searched couldn't hold the diamond's dimers in straight rows, so after its relaxation it was doubled, its dimers were aligned, and the potential and then r²SCAN relaxed it again, on the same k-points. A barrier joins r²SCAN's Fermi level to the bulk's HSE06 band edges through the electrostatic potential in that middle, with spin–orbit coupling in the valence edge. It and the interface energy are means of the cell's two interfaces. The interface energy is against the bulk semiconductor and the strained contact, whose strain energy is the learned potential's, at the chemical potentials given, which are in the middle of any range that is left free, and against the pure element for any added atoms. That with no reservoir has each cell at the potentials that favour it least, of those that the two crystals allow. A relaxation has settled once its forces are under 0.12 eV/Å and the next step promises under 0.03 eV, or once they are under 0.35 eV/Å and two steps have gained under 0.03 eV.", "check_against_measurements": {"summary": "This method failed its comparison with measurements on such contacts. Against published hole barriers of 38 contacts on bare or terminated diamond, it was 0.62 eV off (root mean square), and 0.31 eV too high on average. The difference between two contacts or terminations was 0.66 eV off, which ties with the 0.67 eV of predicting none. Compounds and interface energies are unchecked. That comparison came before terminated faces were made to keep their order, and a rerun of most of those cases was no better. The calculated gap is 5.30 eV, against a measured 5.47 (as quoted by Baumann and Nemanich, Journal of Applied Physics 83, 2072, 1998). So these values are this method's, and aren't known to be a real contact's.", "properties": {}}, "notes": ["with one cell, the barrier is that of the arrangement found, and another search could give a different one", "every interface is clean and at 0 K; the search lets the outer 3 to 4 Å of each crystal mix, which for a reactive metal can take up most or all of the contact, as that may be only 11 Å thick", "the search is short and can miss the lowest arrangement, and the barriers have no image lowering or band bending", "the k-mesh is shifted to leave out the zone's centre, so states at a band's very edge aren't sampled; a negative barrier means that the Fermi level lies in the band, and its size is rough", "VASP supplied the band edges' small steps from the k-mesh to the true extrema, and the spin–orbit shift", "each face has one terminating atom for each of its outer atoms, and the search favoured arrangements that keep that layer on it under the contact"], "caution": "Some of these results are doubtful; see the notes after them.", "electron_barrier_eV": 4.91, "hole_barrier_eV": 0.39, "hse06_band_gap_eV": 5.3, "interface_energy_J_per_m2": 1.62, "interface_energy_with_no_reservoir_J_per_m2": 3.36, "values_are": "means over the cells", "cells_without_a_result": 0, "barrier_standard_error_eV": 0.15, "barrier_standard_error_is": "from the difference between a cell's two interfaces", "chemical_potentials_against_the_elements_eV": {"C": 0.0, "Ti": -0.83, "Al": -1.66}, "cells": [{"contact_face": "(0001)", "contact_strains_percent": [-1.1, -4.8], "area_angstrom2": 76.1, "formula": "C280H24Al30Ti80", "electron_barrier_eV": 4.91, "hole_barrier_eV": 0.39, "interface_energy_J_per_m2": 1.62, "rough_electron_barriers_at_the_semiconductors_upper_and_lower_faces_from_the_field_in_its_middle_eV": [4.76, 5.06], "k_mesh": [6, 2, 1], "largest_force_eV_per_angstrom": 0.127, "relaxation_settled": false, "thickest_mixed_layer_angstrom": 0.0, "contact_atoms": 150, "contact_atoms_over_3.6_angstrom_from_the_semiconductors": 150, "structure_from_the_learned_potential": {"lattice_angstrom": [[-5.035, 0.0, 0.0], [-5.035, -15.106, 0.0], [-1.29, -3.03, 46.293]], "species": ["Ti", "Ti", "Ti", "Ti", "Ti", "C", "C", "C", "C", "C", "Ti", "Ti", "Ti", "Ti", "Ti", "H", "H", "H", "H", "H", "H", "C", "C", "C", "C", "C", "C", "C", "C", "C", "C", "C", "C", "C", "C", "C", "C", "C", "C", "C", "C", "C", "C", "C", "C", "C", "C", "C", "C", "C", "C", "C", "C", "C", "C", "C", "C", "C", "C", "C", "C", "C", "C", "C", "C", "C", "C", "C", "C", "C", "C", "C", "C", "C", "C", "C", "C", "C", "C", "C", "C", "C", "C", "C", "C", "C", "C", "C", "C", "C", "C", "C", "C", "C", "C", "C", "C", "C", "C", "C", "C", "C", "C", "C", "C", "C", "C", "C", "C", "C", "C", "C", "C", "C", "C", "C", "C", "C", "C", "C", "C", "C", "C", "C", "C", "C", "C", "C", "C", "C", "C", "C", "C", "C", "C", "C", "C", "C", "C", "C", "C", "H", "H", "H", "H", "H", "H", "Ti", "Ti", "Ti", "Ti", "Ti", "C", "C", "C", "C", "C", "Ti", "Ti", "Ti", "Ti", "Ti", "Al", "Al", "Al", "Al", "Al", "Ti", "Ti", "Ti", "Ti", "Ti", "C", "C", "C", "C", "C", "Ti", "Ti", "Ti", "Ti", "Ti", "Al", "Al", "Al", "Al", "Al", "Ti", "Ti", "Ti", "Ti", "Ti", "C", "C", "C", "C", "C", "Ti", "Ti", "Ti", "Ti", "Ti", "Al", "Al", "Al", "Al", "Al", "Ti", "Ti", "Ti", "Ti", "Ti", "C", "C", "C", "C", "C", "Ti", "Ti", "Ti", "Ti", "Ti", "H", "H", "H", "H", "H", "H", "C", "C", "C", "C", "C", "C", "C", "C", "C", "C", "C", "C", "C", "C", "C", "C", "C", "C", "C", "C", "C", "C", "C", "C", "C", "C", "C", "C", "C", "C", "C", "C", "C", "C", "C", "C", "C", "C", "C", "C", "C", "C", "C", "C", "C", "C", "C", "C", "C", "C", "C", "C", "C", "C", "C", "C", "C", "C", "C", "C", "C", "C", "C", "C", "C", "C", "C", "C", "C", "C", "C", "C", "C", "C", "C", "C", "C", "C", "C", "C", "C", "C", "C", "C", "C", "C", "C", "C", "C", "C", "C", "C", "C", "C", "C", "C", "C", "C", "C", "C", "C", "C", "C", "C", "C", "C", "C", "C", "C", "C", "C", "C", "C", "C", "C", "C", "C", "C", "C", "C", "H", "H", "H", "H", "H", "H", "Ti", "Ti", "Ti", "Ti", "Ti", "C", "C", "C", "C", "C", "Ti", "Ti", "Ti", "Ti", "Ti", "Al", "Al", "Al", "Al", "Al", "Ti", "Ti", "Ti", "Ti", "Ti", "C", "C", "C", "C", "C", "Ti", "Ti", "Ti", "Ti", "Ti", "Al", "Al", "Al", "Al", "Al", "Ti", "Ti", "Ti", "Ti", "Ti", "C", "C", "C", "C", "C", "Ti", "Ti", "Ti", "Ti", "Ti", "Al", "Al", "Al", "Al", "Al"], "cartesian_positions_angstrom": [[-4.608, -6.441, -14.314], [-2.098, -1.91, -14.304], [-4.608, -3.42, -14.312], [-2.1, -4.93, -14.303], [-4.612, -0.399, -14.308], [-2.924, -0.403, -13.126], [-5.438, -4.931, -13.144], [-2.927, -3.423, -13.122], [-5.444, -1.908, -13.139], [-2.928, -6.441, -13.123], [-1.227, -3.423, -11.993], [-6.263, -6.44, -12.0], [-3.77, -1.908, -11.977], [-1.231, -0.4, -11.97], [-3.769, -4.93, -11.964], [-3.792, -6.302, -9.838], [-3.789, -3.76, -9.84], [-6.273, -6.284, -9.838], [-1.24, -1.293, -9.831], [-3.795, -1.215, -9.842], [-1.236, -3.806, -9.842], [-6.749, -6.295, -8.821], [-3.321, -6.29, -8.812], [-6.744, -3.778, -8.824], [-3.322, -3.779, -8.813], [-1.705, -1.256, -8.809], [-3.328, -1.258, -8.821], [-6.385, -5.036, -8.019], [-1.346, -0.001, -8.014], [-1.345, -2.517, -8.018], [-3.685, -2.512, -8.02], [-3.682, -5.034, -8.015], [-6.386, -7.549, -8.013], [-2.52, 0.002, -7.022], [-2.516, -2.518, -7.023], [-5.033, -5.033, -7.208], [-2.515, -5.038, -7.032], [-5.032, -2.516, -7.207], [-7.552, -7.55, -7.021], [-2.517, -1.259, -6.186], [-2.515, -3.778, -6.174], [-5.035, -6.296, -6.277], [-5.034, -3.777, -6.281], [-2.517, -6.294, -6.171], [-5.034, -1.259, -6.286], [-3.787, -1.259, -5.343], [-3.786, -3.776, -5.338], [-1.246, -1.26, -5.344], [-1.246, -3.778, -5.338], [-3.79, -6.297, -5.338], [-6.28, -6.297, -5.339], [-1.246, -0.002, -4.45], [-6.284, -5.038, -4.452], [-1.245, -2.517, -4.45], [-3.786, -5.037, -4.453], [-3.79, -2.516, -4.45], [-3.791, -0.001, -4.45], [-5.036, -5.036, -3.561], [-5.036, -2.518, -3.561], [-2.518, -5.036, -3.561], [-2.518, -2.518, -3.561], [-2.518, 0.0, -3.561], [0.0, 0.0, -3.561], [-5.036, -3.777, -2.67], [-5.036, -1.259, -2.67], [-2.518, -3.777, -2.67], [-2.518, -1.259, -2.67], [-5.036, -6.294, -2.67], [-2.518, -6.294, -2.67], [-3.777, -6.294, -1.78], [-3.777, -3.777, -1.78], [-6.294, -6.294, -1.78], [-6.294, -3.777, -1.78], [-1.259, -1.259, -1.78], [-3.777, -1.259, -1.78], [-3.777, -5.036, -0.89], [-3.777, -2.518, -0.89], [-6.294, -5.036, -0.89], [-1.259, -2.518, -0.89], [-1.259, 0.0, -0.89], [-3.777, 0.0, -0.89], [-2.518, -7.553, 0.0], [-2.518, -5.036, 0.0], [-5.036, -7.553, 0.0], [-5.036, -5.036, 0.0], [-5.036, -2.518, 0.0], [-2.518, -2.518, 0.0], [-2.518, -6.294, 0.89], [-2.518, -3.777, 0.89], [-5.036, -6.294, 0.89], [-5.036, -3.777, 0.89], [-5.036, -1.259, 0.89], [-2.518, -1.259, 0.89], [-3.777, -1.259, 1.78], [-6.294, -6.294, 1.78], [-1.259, -1.259, 1.78], [-3.777, -6.294, 1.78], [-3.777, -3.777, 1.78], [-1.259, -3.777, 1.78], [-6.294, -7.553, 2.67], [-6.294, -5.036, 2.67], [-3.777, -7.553, 2.67], [-3.777, -5.036, 2.67], [-3.777, -2.518, 2.67], [-1.259, -2.518, 2.67], [-2.518, -2.518, 3.561], [-5.036, -7.553, 3.561], [-5.036, -2.518, 3.561], [-2.518, -7.553, 3.561], [-2.518, -5.036, 3.561], [-5.036, -5.036, 3.561], [-2.509, -3.779, 4.446], [-5.045, -3.779, 4.446], [-2.511, -1.259, 4.444], [-5.044, -6.295, 4.446], [-5.043, -1.26, 4.444], [-2.512, -6.294, 4.446], [-3.777, -6.294, 5.293], [-3.777, -3.772, 5.283], [-1.259, -1.258, 5.39], [-3.778, -1.26, 5.284], [-6.295, -3.782, 5.383], [-6.296, -6.295, 5.378], [-3.778, -5.03, 6.139], [-1.26, 0.003, 6.318], [-3.778, -2.518, 6.146], [-1.259, -2.517, 6.312], [-6.295, -5.036, 6.312], [-6.296, -7.554, 6.312], [-4.95, -5.031, 7.126], [-2.608, -5.031, 7.128], [-2.61, -2.515, 7.125], [-4.946, -2.518, 7.127], [-4.95, -7.558, 7.126], [0.088, -0.001, 7.134], [-4.586, -3.774, 7.925], [-2.976, -6.297, 7.922], [-4.589, -6.294, 7.92], [-2.974, -1.259, 7.924], [-2.978, -3.77, 7.923], [0.451, -1.265, 7.929], [-2.515, -6.29, 8.943], [-5.039, -6.305, 8.952], [-5.043, -3.752, 8.953], [-2.517, -1.294, 8.949], [-2.509, -3.783, 8.942], [-5.048, -1.232, 8.952], [-5.049, -4.926, 11.145], [-2.516, -0.395, 11.151], [-5.049, -1.903, 11.158], [-2.508, -3.416, 11.171], [-2.506, -6.436, 11.178], [-4.206, -6.435, 12.301], [-4.206, -3.417, 12.302], [-1.688, -1.902, 12.317], [-4.204, -0.397, 12.308], [-1.682, -4.925, 12.321], [-3.378, -4.926, 13.484], [-0.858, -0.394, 13.49], [-3.377, -1.905, 13.486], [-5.889, -3.414, 13.492], [-5.887, -6.437, 13.493], [-5.065, -1.904, 15.785], [-2.548, -0.394, 15.784], [-2.548, -6.436, 15.784], [-5.064, -4.925, 15.785], [-2.548, -3.415, 15.784], [-3.378, -1.913, 18.084], [-0.861, -0.402, 18.084], [-5.896, -6.444, 18.084], [-3.378, -4.934, 18.084], [-5.896, -3.423, 18.084], [-4.209, -3.424, 19.258], [-1.691, -1.913, 19.258], [-4.209, -0.402, 19.258], [-4.209, -6.445, 19.258], [-1.691, -4.934, 19.258], [-5.039, -1.912, 20.436], [-2.522, -0.402, 20.436], [-2.522, -6.444, 20.436], [-5.039, -4.933, 20.436], [-2.522, -3.423, 20.436], [-3.352, -1.908, 22.738], [-0.834, -0.397, 22.738], [-5.87, -6.44, 22.738], [-3.352, -4.929, 22.738], [-5.87, -3.419, 22.738], [-5.043, -1.91, 25.039], [-2.525, -0.4, 25.039], [-2.525, -6.442, 25.039], [-5.043, -4.932, 25.039], [-2.525, -3.421, 25.039], [-4.212, -3.422, 26.212], [-1.694, -1.911, 26.212], [-4.212, -0.4, 26.212], [-4.212, -6.443, 26.212], [-1.694, -4.932, 26.212], [-3.382, -1.911, 27.392], [-0.864, -0.4, 27.392], [-5.9, -6.443, 27.392], [-3.382, -4.932, 27.392], [-5.9, -3.422, 27.392], [-5.072, -1.911, 29.691], [-2.555, -0.4, 29.692], [-2.555, -6.443, 29.692], [-5.071, -4.931, 29.691], [-2.555, -3.422, 29.692], [-7.132, -13.996, -14.307], [-4.61, -9.463, -14.311], [-7.132, -10.972, -14.307], [-4.614, -12.484, -14.307], [-7.135, -7.952, -14.305], [-5.44, -7.954, -13.144], [-7.957, -12.484, -13.129], [-5.446, -10.975, -13.137], [-7.96, -9.46, -13.124], [-5.447, -13.995, -13.135], [-3.766, -10.974, -11.994], [-8.8, -13.994, -11.998], [-6.264, -9.457, -11.981], [-3.77, -7.95, -11.971], [-6.268, -12.482, -11.966], [-6.283, -13.848, -9.836], [-6.283, -11.31, -9.834], [-8.836, -13.833, -9.848], [-3.792, -8.853, -9.832], [-6.284, -8.772, -9.835], [-3.8, -11.363, -9.84], [-8.363, -13.844, -8.83], [-6.75, -13.845, -8.81], [-8.357, -11.331, -8.823], [-6.748, -11.336, -8.808], [-3.327, -8.809, -8.809], [-6.746, -8.816, -8.812], [-8.72, -12.59, -8.02], [-3.686, -7.548, -8.012], [-3.685, -10.077, -8.014], [-6.385, -10.076, -8.011], [-6.388, -12.59, -8.012], [-8.722, -15.104, -8.021], [-5.035, -7.553, -7.204], [-5.034, -10.072, -7.203], [-7.555, -12.586, -7.031], [-5.034, -12.592, -7.208], [-7.554, -10.073, -7.021], [-10.068, -15.109, -7.206], [-5.035, -8.812, -6.273], [-5.035, -11.329, -6.277], [-7.554, -13.846, -6.173], [-7.553, -11.331, -6.171], [-5.035, -13.846, -6.281], [-7.553, -8.812, -6.177], [-6.28, -8.812, -5.34], [-6.28, -11.327, -5.338], [-3.79, -8.812, -5.341], [-3.789, -11.328, -5.338], [-6.283, -13.848, -5.338], [-8.823, -13.847, -5.336], [-3.783, -7.555, -4.452], [-8.822, -12.585, -4.451], [-3.784, -10.07, -4.452], [-6.285, -12.587, -4.453], [-6.288, -10.069, -4.452], [-6.287, -7.555, -4.452], [-7.553, -12.589, -3.561], [-7.553, -10.071, -3.561], [-5.035, -12.589, -3.561], [-5.035, -10.071, -3.561], [-5.035, -7.553, -3.561], [-2.518, -7.553, -3.561], [-7.553, -11.33, -2.67], [-7.553, -8.812, -2.67], [-5.035, -11.33, -2.67], [-5.035, -8.812, -2.67], [-7.553, -13.848, -2.67], [-5.035, -13.848, -2.67], [-6.294, -13.848, -1.78], [-6.294, -11.33, -1.78], [-8.812, -13.848, -1.78], [-8.812, -11.33, -1.78], [-3.777, -8.812, -1.78], [-6.294, -8.812, -1.78], [-6.294, -12.589, -0.89], [-6.294, -10.071, -0.89], [-8.812, -12.589, -0.89], [-3.777, -10.071, -0.89], [-3.777, -7.553, -0.89], [-6.294, -7.553, -0.89], [-5.035, -15.106, 0.0], [-5.035, -12.589, 0.0], [-7.553, -15.106, 0.0], [-7.553, -12.589, 0.0], [-7.553, -10.071, 0.0], [-5.035, -10.071, 0.0], [-5.035, -13.848, 0.89], [-5.035, -11.33, 0.89], [-7.553, -13.848, 0.89], [-7.553, -11.33, 0.89], [-7.553, -8.812, 0.89], [-5.035, -8.812, 0.89], [-6.294, -8.812, 1.78], [-8.812, -13.848, 1.78], [-3.777, -8.812, 1.78], [-6.294, -13.848, 1.78], [-6.294, -11.33, 1.78], [-3.777, -11.33, 1.78], [-8.812, -15.106, 2.67], [-8.812, -12.589, 2.67], [-6.294, -15.106, 2.67], [-6.294, -12.589, 2.67], [-6.294, -10.071, 2.67], [-3.777, -10.071, 2.67], [-5.035, -10.071, 3.561], [-7.553, -15.106, 3.561], [-7.553, -10.071, 3.561], [-5.035, -15.106, 3.561], [-5.035, -12.589, 3.561], [-7.553, -12.589, 3.561], [-5.044, -11.329, 4.444], [-7.547, -11.33, 4.444], [-5.046, -8.81, 4.446], [-7.545, -13.848, 4.457], [-7.545, -8.81, 4.446], [-5.045, -13.848, 4.455], [-6.294, -13.848, 5.398], [-6.295, -11.331, 5.39], [-3.778, -8.816, 5.282], [-6.295, -8.808, 5.383], [-8.813, -11.328, 5.284], [-8.813, -13.848, 5.3], [-6.296, -12.593, 6.318], [-3.779, -7.558, 6.139], [-6.296, -10.072, 6.311], [-3.777, -10.07, 6.145], [-8.814, -12.586, 6.135], [-8.814, -15.109, 6.135], [-7.644, -12.59, 7.131], [-4.948, -12.59, 7.134], [-4.946, -10.071, 7.125], [-7.646, -10.073, 7.125], [-7.643, -15.103, 7.131], [-2.609, -7.559, 7.126], [-8.004, -11.328, 7.925], [-4.585, -13.849, 7.926], [-7.998, -13.846, 7.924], [-4.583, -8.815, 7.923], [-4.58, -11.324, 7.924], [-2.975, -8.82, 7.926], [-5.046, -13.843, 8.948], [-7.55, -13.854, 8.954], [-7.548, -11.301, 8.952], [-5.043, -8.854, 8.948], [-5.047, -11.338, 8.944], [-7.549, -8.786, 8.948], [-7.554, -12.478, 11.147], [-5.047, -7.947, 11.149], [-7.547, -9.454, 11.16], [-5.047, -10.968, 11.173], [-5.047, -13.99, 11.18], [-6.729, -13.989, 12.314], [-6.727, -10.97, 12.315], [-4.205, -9.454, 12.306], [-6.719, -7.949, 12.319], [-4.204, -12.478, 12.311], [-5.895, -12.479, 13.49], [-3.377, -7.947, 13.486], [-5.891, -9.458, 13.491], [-8.412, -10.968, 13.489], [-8.412, -13.99, 13.49], [-7.583, -9.457, 15.784], [-5.064, -7.947, 15.785], [-5.066, -13.99, 15.785], [-7.584, -12.479, 15.784], [-5.065, -10.968, 15.785], [-5.896, -9.466, 18.084], [-3.378, -7.955, 18.084], [-8.414, -13.998, 18.084], [-5.896, -12.487, 18.084], [-8.414, -10.976, 18.084], [-6.727, -10.977, 19.258], [-4.209, -9.466, 19.258], [-6.727, -7.955, 19.258], [-6.727, -13.998, 19.258], [-4.209, -12.487, 19.258], [-7.557, -9.465, 20.436], [-5.039, -7.955, 20.436], [-5.04, -13.997, 20.436], [-7.557, -12.487, 20.436], [-5.039, -10.976, 20.436], [-5.87, -9.461, 22.738], [-3.352, -7.95, 22.738], [-8.388, -13.993, 22.738], [-5.87, -12.482, 22.738], [-8.388, -10.972, 22.738], [-7.561, -9.464, 25.039], [-5.043, -7.953, 25.039], [-5.043, -13.996, 25.039], [-7.561, -12.485, 25.039], [-5.043, -10.974, 25.039], [-6.73, -10.975, 26.212], [-4.212, -9.464, 26.212], [-6.729, -7.954, 26.212], [-6.73, -13.996, 26.212], [-4.212, -12.486, 26.212], [-5.9, -9.464, 27.392], [-3.382, -7.953, 27.391], [-8.418, -13.996, 27.392], [-5.9, -12.486, 27.392], [-8.417, -10.975, 27.391], [-7.59, -9.464, 29.691], [-5.07, -7.952, 29.69], [-5.071, -13.996, 29.69], [-7.59, -12.485, 29.691], [-5.07, -10.975, 29.69]]}, "structure_relaxed_in_r2scan": {"lattice_angstrom": [[-5.035, 0.0, 0.0], [-5.035, -15.106, 0.0], [-1.315, -3.07, 48.36]], "species": ["Ti", "Ti", "Ti", "Ti", "Ti", "C", "C", "C", "C", "C", "Ti", "Ti", "Ti", "Ti", "Ti", "H", "H", "H", "H", "H", "H", "C", "C", "C", "C", "C", "C", "C", "C", "C", "C", "C", "C", "C", "C", "C", "C", "C", "C", "C", "C", "C", "C", "C", "C", "C", "C", "C", "C", "C", "C", "C", "C", "C", "C", "C", "C", "C", "C", "C", "C", "C", "C", "C", "C", "C", "C", "C", "C", "C", "C", "C", "C", "C", "C", "C", "C", "C", "C", "C", "C", "C", "C", "C", "C", "C", "C", "C", "C", "C", "C", "C", "C", "C", "C", "C", "C", "C", "C", "C", "C", "C", "C", "C", "C", "C", "C", "C", "C", "C", "C", "C", "C", "C", "C", "C", "C", "C", "C", "C", "C", "C", "C", "C", "C", "C", "C", "C", "C", "C", "C", "C", "C", "C", "C", "C", "C", "C", "C", "C", "C", "H", "H", "H", "H", "H", "H", "Ti", "Ti", "Ti", "Ti", "Ti", "C", "C", "C", "C", "C", "Ti", "Ti", "Ti", "Ti", "Ti", "Al", "Al", "Al", "Al", "Al", "Ti", "Ti", "Ti", "Ti", "Ti", "C", "C", "C", "C", "C", "Ti", "Ti", "Ti", "Ti", "Ti", "Al", "Al", "Al", "Al", "Al", "Ti", "Ti", "Ti", "Ti", "Ti", "C", "C", "C", "C", "C", "Ti", "Ti", "Ti", "Ti", "Ti", "Al", "Al", "Al", "Al", "Al", "Ti", "Ti", "Ti", "Ti", "Ti", "C", "C", "C", "C", "C", "Ti", "Ti", "Ti", "Ti", "Ti", "H", "H", "H", "H", "H", "H", "C", "C", "C", "C", "C", "C", "C", "C", "C", "C", "C", "C", "C", "C", "C", "C", "C", "C", "C", "C", "C", "C", "C", "C", "C", "C", "C", "C", "C", "C", "C", "C", "C", "C", "C", "C", "C", "C", "C", "C", "C", "C", "C", "C", "C", "C", "C", "C", "C", "C", "C", "C", "C", "C", "C", "C", "C", "C", "C", "C", "C", "C", "C", "C", "C", "C", "C", "C", "C", "C", "C", "C", "C", "C", "C", "C", "C", "C", "C", "C", "C", "C", "C", "C", "C", "C", "C", "C", "C", "C", "C", "C", "C", "C", "C", "C", "C", "C", "C", "C", "C", "C", "C", "C", "C", "C", "C", "C", "C", "C", "C", "C", "C", "C", "C", "C", "C", "C", "C", "C", "H", "H", "H", "H", "H", "H", "Ti", "Ti", "Ti", "Ti", "Ti", "C", "C", "C", "C", "C", "Ti", "Ti", "Ti", "Ti", "Ti", "Al", "Al", "Al", "Al", "Al", "Ti", "Ti", "Ti", "Ti", "Ti", "C", "C", "C", "C", "C", "Ti", "Ti", "Ti", "Ti", "Ti", "Al", "Al", "Al", "Al", "Al", "Ti", "Ti", "Ti", "Ti", "Ti", "C", "C", "C", "C", "C", "Ti", "Ti", "Ti", "Ti", "Ti", "Al", "Al", "Al", "Al", "Al"], "cartesian_positions_angstrom": [[-4.589, -6.384, -15.668], [-2.069, -1.852, -15.67], [-4.589, -3.364, -15.669], [-2.068, -4.874, -15.668], [-4.588, -0.341, -15.668], [-2.901, -0.342, -14.478], [-5.418, -4.874, -14.473], [-2.901, -3.363, -14.48], [-5.418, -1.853, -14.477], [-2.901, -6.384, -14.478], [-1.218, -3.363, -13.318], [-6.253, -6.389, -13.317], [-3.73, -1.857, -13.322], [-1.217, -0.344, -13.32], [-3.729, -4.876, -13.321], [-3.756, -6.296, -9.835], [-3.753, -3.775, -9.838], [-6.313, -6.295, -9.833], [-1.281, -1.262, -9.835], [-3.756, -1.254, -9.834], [-1.277, -3.779, -9.835], [-6.743, -6.295, -8.827], [-3.328, -6.295, -8.826], [-6.742, -3.779, -8.828], [-3.328, -3.776, -8.829], [-1.706, -1.261, -8.826], [-3.327, -1.257, -8.827], [-6.385, -5.037, -8.02], [-1.35, -0.001, -8.019], [-1.348, -2.52, -8.019], [-3.685, -2.517, -8.021], [-3.686, -5.034, -8.02], [-6.386, -7.554, -8.02], [-2.518, 0.001, -7.027], [-2.517, -2.519, -7.028], [-5.035, -5.036, -7.213], [-2.518, -5.036, -7.028], [-5.034, -2.518, -7.212], [-7.554, -7.553, -7.027], [-2.518, -1.259, -6.179], [-2.517, -3.777, -6.178], [-5.034, -6.294, -6.285], [-5.036, -3.777, -6.285], [-2.517, -6.294, -6.176], [-5.035, -1.259, -6.286], [-3.789, -1.26, -5.34], [-3.79, -3.776, -5.341], [-1.246, -1.259, -5.341], [-1.245, -3.777, -5.339], [-3.79, -6.293, -5.338], [-6.28, -6.294, -5.339], [-1.245, -0.001, -4.45], [-6.28, -5.036, -4.45], [-1.245, -2.518, -4.45], [-3.791, -5.034, -4.45], [-3.79, -2.518, -4.45], [-3.79, -0.001, -4.45], [-5.036, -5.036, -3.561], [-5.036, -2.518, -3.561], [-2.518, -5.036, -3.561], [-2.518, -2.518, -3.561], [-2.518, 0.0, -3.561], [0.0, 0.0, -3.561], [-5.036, -3.777, -2.67], [-5.036, -1.259, -2.67], [-2.518, -3.777, -2.67], [-2.518, -1.259, -2.67], [-5.036, -6.294, -2.67], [-2.518, -6.294, -2.67], [-3.777, -6.294, -1.78], [-3.777, -3.777, -1.78], [-6.294, -6.294, -1.78], [-6.294, -3.777, -1.78], [-1.259, -1.259, -1.78], [-3.777, -1.259, -1.78], [-3.777, -5.036, -0.89], [-3.777, -2.518, -0.89], [-6.294, -5.036, -0.89], [-1.259, -2.518, -0.89], [-1.259, 0.0, -0.89], [-3.777, 0.0, -0.89], [-2.518, -7.553, 0.0], [-2.518, -5.036, 0.0], [-5.036, -7.553, 0.0], [-5.036, -5.036, 0.0], [-5.036, -2.518, 0.0], [-2.518, -2.518, 0.0], [-2.518, -6.294, 0.89], [-2.518, -3.777, 0.89], [-5.036, -6.294, 0.89], [-5.036, -3.777, 0.89], [-5.036, -1.259, 0.89], [-2.518, -1.259, 0.89], [-3.777, -1.259, 1.78], [-6.294, -6.294, 1.78], [-1.259, -1.259, 1.78], [-3.777, -6.294, 1.78], [-3.777, -3.777, 1.78], [-1.259, -3.777, 1.78], [-6.294, -7.553, 2.67], [-6.294, -5.036, 2.67], [-3.777, -7.553, 2.67], [-3.777, -5.036, 2.67], [-3.777, -2.518, 2.67], [-1.259, -2.518, 2.67], [-2.518, -2.518, 3.561], [-5.036, -7.553, 3.561], [-5.036, -2.518, 3.561], [-2.518, -7.553, 3.561], [-2.518, -5.036, 3.561], [-5.036, -5.036, 3.561], [-2.509, -3.777, 4.449], [-5.045, -3.777, 4.448], [-2.508, -1.259, 4.449], [-5.044, -6.294, 4.449], [-5.046, -1.259, 4.449], [-2.508, -6.294, 4.449], [-3.775, -6.295, 5.29], [-3.777, -3.776, 5.288], [-1.259, -1.259, 5.391], [-3.777, -1.26, 5.287], [-6.295, -3.778, 5.391], [-6.294, -6.294, 5.391], [-3.779, -5.035, 6.137], [-1.259, -0.0, 6.317], [-3.776, -2.518, 6.137], [-1.26, -2.518, 6.317], [-6.296, -5.036, 6.317], [-6.295, -7.554, 6.317], [-4.948, -5.036, 7.127], [-2.608, -5.036, 7.129], [-2.608, -2.519, 7.13], [-4.947, -2.52, 7.128], [-4.948, -7.554, 7.128], [0.088, -0.001, 7.127], [-4.588, -3.778, 7.936], [-2.966, -6.295, 7.935], [-4.585, -6.295, 7.933], [-2.968, -1.259, 7.934], [-2.969, -3.778, 7.935], [0.448, -1.26, 7.933], [-2.538, -6.293, 8.947], [-5.012, -6.295, 8.944], [-5.015, -3.776, 8.947], [-2.54, -1.262, 8.945], [-2.539, -3.779, 8.946], [-5.018, -1.258, 8.944], [-5.048, -4.926, 11.838], [-2.529, -0.395, 11.834], [-5.049, -1.904, 11.833], [-2.53, -3.417, 11.833], [-2.529, -6.436, 11.834], [-4.215, -6.434, 13.001], [-4.216, -3.412, 13.001], [-1.699, -1.903, 13.001], [-4.216, -0.391, 13.0], [-1.699, -4.923, 13.002], [-3.387, -4.923, 14.191], [-0.868, -0.391, 14.19], [-3.387, -1.902, 14.19], [-5.904, -3.412, 14.19], [-5.903, -6.434, 14.19], [-5.101, -1.9, 16.49], [-2.583, -0.389, 16.49], [-2.584, -6.432, 16.49], [-5.101, -4.921, 16.49], [-2.583, -3.41, 16.49], [-3.385, -1.898, 18.79], [-0.868, -0.387, 18.791], [-5.903, -6.43, 18.791], [-3.385, -4.919, 18.79], [-5.903, -3.408, 18.791], [-4.217, -3.41, 19.962], [-1.699, -1.899, 19.962], [-4.217, -0.389, 19.962], [-4.217, -6.431, 19.962], [-1.699, -4.921, 19.962], [-5.049, -1.901, 21.131], [-2.531, -0.391, 21.131], [-2.531, -6.433, 21.131], [-5.049, -4.923, 21.131], [-2.531, -3.412, 21.131], [-3.335, -1.9, 23.434], [-0.817, -0.389, 23.434], [-5.853, -6.432, 23.434], [-3.335, -4.921, 23.434], [-5.853, -3.411, 23.434], [-5.048, -1.901, 25.738], [-2.531, -0.39, 25.738], [-2.531, -6.433, 25.738], [-5.048, -4.922, 25.738], [-2.531, -3.411, 25.738], [-4.216, -3.409, 26.907], [-1.699, -1.899, 26.907], [-4.216, -0.388, 26.907], [-4.216, -6.431, 26.907], [-1.699, -4.92, 26.907], [-3.385, -1.897, 28.08], [-0.867, -0.386, 28.08], [-5.903, -6.429, 28.08], [-3.385, -4.918, 28.079], [-5.903, -3.408, 28.08], [-5.098, -1.898, 30.385], [-2.58, -0.388, 30.385], [-2.58, -6.431, 30.384], [-5.099, -4.92, 30.384], [-2.58, -3.409, 30.384], [-7.105, -13.937, -15.669], [-4.588, -9.406, -15.668], [-7.105, -10.916, -15.668], [-4.588, -12.427, -15.667], [-7.104, -7.895, -15.668], [-5.418, -7.895, -14.474], [-7.937, -12.427, -14.475], [-5.418, -10.916, -14.475], [-7.936, -9.406, -14.479], [-5.418, -13.937, -14.474], [-3.73, -10.916, -13.318], [-8.766, -13.943, -13.319], [-6.252, -9.41, -13.318], [-3.73, -7.898, -13.321], [-6.254, -12.429, -13.318], [-6.316, -13.849, -9.836], [-6.315, -11.33, -9.836], [-8.793, -13.847, -9.834], [-3.754, -8.814, -9.836], [-6.313, -8.809, -9.837], [-3.755, -11.33, -9.833], [-8.363, -13.848, -8.827], [-6.743, -13.848, -8.828], [-8.362, -11.331, -8.825], [-6.742, -11.33, -8.828], [-3.327, -8.813, -8.828], [-6.742, -8.813, -8.83], [-8.721, -12.591, -8.019], [-3.686, -7.555, -8.02], [-3.685, -10.072, -8.019], [-6.384, -10.071, -8.02], [-6.385, -12.59, -8.02], [-8.722, -15.106, -8.019], [-5.036, -7.553, -7.212], [-5.035, -10.073, -7.212], [-7.552, -12.588, -7.028], [-5.035, -12.59, -7.213], [-7.552, -10.072, -7.026], [-10.071, -15.106, -7.212], [-5.036, -8.813, -6.286], [-5.034, -11.332, -6.285], [-7.552, -13.847, -6.176], [-7.554, -11.331, -6.176], [-5.035, -13.847, -6.285], [-7.553, -8.812, -6.176], [-6.28, -8.813, -5.339], [-6.28, -11.33, -5.34], [-3.791, -8.812, -5.34], [-3.79, -11.331, -5.338], [-6.279, -13.848, -5.339], [-8.825, -13.849, -5.34], [-3.79, -7.553, -4.45], [-8.826, -12.591, -4.45], [-3.79, -10.07, -4.45], [-6.28, -12.589, -4.45], [-6.281, -10.072, -4.45], [-6.281, -7.554, -4.45], [-7.553, -12.589, -3.561], [-7.553, -10.071, -3.561], [-5.035, -12.589, -3.561], [-5.035, -10.071, -3.561], [-5.035, -7.553, -3.561], [-2.518, -7.553, -3.561], [-7.553, -11.33, -2.67], [-7.553, -8.812, -2.67], [-5.035, -11.33, -2.67], [-5.035, -8.812, -2.67], [-7.553, -13.848, -2.67], [-5.035, -13.848, -2.67], [-6.294, -13.848, -1.78], [-6.294, -11.33, -1.78], [-8.812, -13.848, -1.78], [-8.812, -11.33, -1.78], [-3.777, -8.812, -1.78], [-6.294, -8.812, -1.78], [-6.294, -12.589, -0.89], [-6.294, -10.071, -0.89], [-8.812, -12.589, -0.89], [-3.777, -10.071, -0.89], [-3.777, -7.553, -0.89], [-6.294, -7.553, -0.89], [-5.035, -15.106, 0.0], [-5.035, -12.589, 0.0], [-7.553, -15.106, 0.0], [-7.553, -12.589, 0.0], [-7.553, -10.071, 0.0], [-5.035, -10.071, 0.0], [-5.035, -13.848, 0.89], [-5.035, -11.33, 0.89], [-7.553, -13.848, 0.89], [-7.553, -11.33, 0.89], [-7.553, -8.812, 0.89], [-5.035, -8.812, 0.89], [-6.294, -8.812, 1.78], [-8.812, -13.848, 1.78], [-3.777, -8.812, 1.78], [-6.294, -13.848, 1.78], [-6.294, -11.33, 1.78], [-3.777, -11.33, 1.78], [-8.812, -15.106, 2.67], [-8.812, -12.589, 2.67], [-6.294, -15.106, 2.67], [-6.294, -12.589, 2.67], [-6.294, -10.071, 2.67], [-3.777, -10.071, 2.67], [-5.035, -10.071, 3.561], [-7.553, -15.106, 3.561], [-7.553, -10.071, 3.561], [-5.035, -15.106, 3.561], [-5.035, -12.589, 3.561], [-7.553, -12.589, 3.561], [-5.047, -11.33, 4.449], [-7.543, -11.33, 4.449], [-5.045, -8.812, 4.448], [-7.544, -13.847, 4.45], [-7.545, -8.812, 4.448], [-5.049, -13.847, 4.449], [-6.296, -13.847, 5.394], [-6.295, -11.33, 5.392], [-3.777, -8.813, 5.288], [-6.295, -8.812, 5.39], [-8.813, -11.329, 5.287], [-8.815, -13.848, 5.289], [-6.295, -12.588, 6.318], [-3.778, -7.554, 6.137], [-6.296, -10.071, 6.317], [-3.776, -10.071, 6.137], [-8.812, -12.588, 6.136], [-8.812, -15.108, 6.136], [-7.642, -12.587, 7.125], [-4.948, -12.589, 7.127], [-4.947, -10.07, 7.128], [-7.643, -10.071, 7.128], [-7.642, -15.108, 7.126], [-2.608, -7.555, 7.128], [-8.004, -11.33, 7.933], [-4.587, -13.847, 7.932], [-8.003, -13.847, 7.929], [-4.587, -8.812, 7.936], [-4.587, -11.33, 7.933], [-2.969, -8.812, 7.936], [-5.015, -13.846, 8.945], [-7.576, -13.848, 8.941], [-7.578, -11.326, 8.944], [-5.016, -8.814, 8.947], [-5.017, -11.33, 8.944], [-7.574, -8.809, 8.946], [-7.564, -12.48, 11.835], [-5.049, -7.948, 11.834], [-7.564, -9.456, 11.834], [-5.05, -10.97, 11.832], [-5.05, -13.989, 11.832], [-6.734, -13.988, 13.001], [-6.734, -10.965, 13.001], [-4.216, -9.456, 12.999], [-6.734, -7.944, 13.001], [-4.216, -12.476, 13.0], [-5.904, -12.476, 14.19], [-3.387, -7.945, 14.19], [-5.903, -9.455, 14.19], [-8.423, -10.965, 14.189], [-8.423, -13.987, 14.189], [-7.619, -9.453, 16.49], [-5.101, -7.943, 16.49], [-5.101, -13.985, 16.49], [-7.619, -12.474, 16.489], [-5.101, -10.964, 16.49], [-5.903, -9.451, 18.791], [-3.385, -7.94, 18.79], [-8.421, -13.983, 18.79], [-5.903, -12.472, 18.791], [-8.421, -10.962, 18.79], [-6.735, -10.963, 19.962], [-4.217, -9.453, 19.962], [-6.734, -7.942, 19.962], [-6.735, -13.984, 19.962], [-4.217, -12.474, 19.962], [-7.567, -9.455, 21.131], [-5.049, -7.944, 21.131], [-5.049, -13.986, 21.131], [-7.567, -12.476, 21.131], [-5.049, -10.965, 21.131], [-5.853, -9.453, 23.434], [-3.335, -7.943, 23.434], [-8.37, -13.985, 23.434], [-5.853, -12.475, 23.434], [-8.37, -10.964, 23.434], [-7.566, -9.454, 25.738], [-5.048, -7.943, 25.738], [-5.049, -13.986, 25.738], [-7.566, -12.475, 25.738], [-5.048, -10.965, 25.738], [-6.734, -10.963, 26.907], [-4.216, -9.452, 26.907], [-6.734, -7.941, 26.907], [-6.734, -13.984, 26.907], [-4.216, -12.473, 26.907], [-5.903, -9.45, 28.08], [-3.385, -7.94, 28.079], [-8.42, -13.982, 28.08], [-5.903, -12.472, 28.08], [-8.42, -10.961, 28.079], [-7.616, -9.452, 30.384], [-5.098, -7.942, 30.385], [-5.098, -13.984, 30.385], [-7.616, -12.474, 30.384], [-5.098, -10.963, 30.385]]}}], "notes_on_the_results": {"notes": ["the relaxation of cell 1 stopped before it had settled, so those values aren't a fully relaxed interface's", "at hole barriers under 0.59 eV the Fermi level is inside r²SCAN's own valence band, whose holes may hold the barrier up", "the search could add or remove atoms at the chemical potentials given, as if from a reservoir, and the interface energy includes what that gained; had the two crystals been their only source, with pure elements left over, the same cells would give 3.36 J/m², or less if those elements reacted in turn"]}, "run_times": ["structure search with the learned potential PET-MAD, 2 runs (207 to 253 atoms): 1,362 to 1,665 s each on 16 vCPUs (AMD EPYC).", "r²SCAN relaxation in our DFT code (207 atoms): 1,217 s on 16 vCPUs (Intel Xeon).", "relaxation with the learned potential PET-MAD (414 atoms): 469 s on 60 vCPUs (Intel Xeon).", "r²SCAN relaxation in our DFT code (414 atoms): 1,818 s on 60 vCPUs (Intel Xeon).", "r²SCAN single point in our DFT code (414 atoms): 393 s on 60 vCPUs (Intel Xeon)."]}